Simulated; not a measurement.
{"formula": "EuHg2", "space_group": "P6/mmm", "property": "orbital make-up of the electronic states", "method": {"name": "r²SCAN, with Löwdin's projections of the states", "program": "our DFT code", "known_error": "In our tests on 61 crystals, our DFT code and VASP agreed within 0.05 eV on a centre and 1 point on a share nine times in ten, but another choice of orbitals often changes a share by 10 to 60% of itself, and typically moves a centre by 0.1 eV, or by 0.3 for an early metal's d and 0.7 for a metal's p."}, "notes": ["Our DFT code projects the states on free atoms' orbitals, made orthogonal by Löwdin's method, and our own script averages over energy, so counts and shares are approximate.", "A shell's centre is the mean energy of the middle 80% of its filled states, over all its element's atoms, and its marks are the means around their 10% and 90% points. Its count includes its share of the bonds, so a formally empty shell has one too.", "Energies are from the Fermi level, and states are counted down to −12 eV, or −17 for Eu 5d and Hg 5d. A shell may have gaps between its marks, so its centre is a mean and needn't be a level. Weight in a distant band can pull a mark far out, and the centre too.", "Densities of states are of both spins, and are converged to about 5%, except beside narrow peaks and in dips. Those at the Fermi level are averaged over about 0.1 eV, so beside a steep edge they take in its tail.", "The rest of the states lies in shells that aren't named, such as most elements' outer s, or in no orbital, as between the atoms. Most metals' empty p shells aren't projected on, so their neighbours' counts and shares take in part of that weight.", "The d shell of Eu is wide enough to take in part of the neighbours' states, so its weight in the filled states and at the Fermi level can be too high.", "These states are calculated without spin–orbit coupling, which would split Eu 4f and Hg 5d.", "The remaining notes are on the crystal's structure and ground state.", "r²SCAN puts Eu's filled 4f levels too high, which narrows the gap of a compound of divalent Eu or closes it, and its volume can be 5% too small.", "r²SCAN can choose the wrong magnetic order in a metal."], "caution": "The crystal's structure or ground state is in some doubt; see the notes after the results.", "structure": {"cell": {"a": 4.997, "c": 3.7}, "sites": [["Eu", "1a", 0, 0, 0], ["Hg", "2d", "1/3", "2/3", 0.5]], "relaxed_in": "r²SCAN", "starting_structure": "a measured one from the Crystallography Open Database"}, "values": {"filled_shells": {"Eu 5d": {"electrons_per_atom": 2.0, "centre_eV": -2.6, "lower_mark_eV": -7.3, "upper_mark_eV": -0.2}, "Eu 4f": {"electrons_per_atom": 6.9, "centre_eV": -0.41, "lower_mark_eV": -0.5, "upper_mark_eV": -0.3}, "Hg 5d": {"electrons_per_atom": 9.9, "centre_eV": -7.61, "lower_mark_eV": -8.4, "upper_mark_eV": -6.8}}, "states_at_the_fermi_level_per_eV_per_atom": 0.71, "mean_states_per_eV_per_atom_in_ranges_from_the_fermi_level": {"−1.5 to 0 eV": 1.99, "−0.3 to 0 eV": 1.24, "0 to 0.3 eV": 0.53, "0 to 1.5 eV": 0.54}, "shares_at_the_fermi_level_percent": {"Eu 5d": 38, "Eu 4f": 23, "Hg 5d": 1, "the rest": 38}, "states_at_the_fermi_level_per_eV_per_atom_of_its_element": {"Eu 5d": 0.82, "Eu 4f": 0.49, "Hg 5d": 0.011}}, "ground_state": {"method": "r²SCAN", "program": "our DFT code", "energy_above_hull_meV_per_atom": 0, "magnetic_order": "antiferromagnetic"}, "notes_on_the_results": {"notes": ["Within 1.5 eV of the Fermi level the density of states, per eV and atom and averaged over about 0.1 eV, is highest (9.92) at −0.40 eV. It stays above half of that from −0.53 to −0.28 eV. Within 1.5 eV of the Fermi level it is lowest (0.23) at the lower end of that range.", "The remaining notes are on the crystal's structure and ground state.", "A non-collinear magnetic order, of which none was calculated, is likely to be lower.", "Spin–orbit coupling takes the ground state's density of states at the Fermi level from 0.71 to 1.00 per eV per atom. So large a change may come from a sharp peak, and is then unreliable."]}, "run_times": {"this_property": ["Our DFT code, r²SCAN single point with density of states (6 atoms, 9×9×9 k-mesh, 16×16×16 k-mesh for the density of states, spin-polarised): 45 s on 16 vCPUs (AMD EPYC)."]}}